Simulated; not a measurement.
{"material": "amorphous SiO₂/largely crystalline HfO₂ with an oxide layer of 75% Sc and 25% C", "family": "dipole layers between amorphous silica and largely crystalline hafnia", "design": {"dopant": "Sc", "codopant": "C", "share": 25}, "added_cations_1e14_per_cm2": {"C": 1.81, "Sc": 5.44}, "method": "Learned potentials made this structure. NEP89 quenched the two films, and PET-MAD relaxed them, and then, with every mass set to 25 u, melted the middle of the stack at 5000 K, held it at 3200 K for 4.5 ps, cooled it to 1400 K in 9 ps and then to 100 K, and relaxed it. r²SCAN at 500 eV (PAW, Γ point, dipole correction) then relaxed it for up to 12 steps, towards 0.12 eV/Å. Atoms tagged 0 stayed where the potentials put them, and those tagged 2 moved as one body. The undoped stacks' and crystalline oxides' values were calculated beforehand in the DFT code, with the same PAW files. A threshold shift is the vacuum step of a blank, which is the same stack with a layer of HfO₂, less this stack's. In trials with C alone, no chain of bonds joined the silica to the hafnia in 12 of 16 cells. The shift of such a cell is that of two separate faces with the oxide between them, and not of a bonded gate stack. About half of the carbon was free CO₂.", "check_against_measurements": "This method missed its check: for six elements, differences between mean shifts were 0.32 V off, where 0.25 was allowed and predicting no change gives 0.44. That supports a large change's direction, and not its size. The other quantities are unchecked. No measured shift was compared for C. Measured with Sc alone, in other stacks: −0.05 V for a whole film of its oxide, with fixed charge taken out (Adachi et al., ECS Transactions 11(4), 157, 2007).", "limits": "There is no silicon channel, gate metal or fixed charge, and the layer was put at the interface by hand. The potentials have no explicit long-range electrostatics. PET-MAD's energies favour large dipoles more than r²SCAN's do, so it probably exaggerates differences between layers. The slab's free faces can set its gap. The melt's height is fixed by an assumed volume for each oxide, which the added thickness mostly repeats.", "note": "This is one small glass. Its step scatters from glass to glass by 0.6 to 1.2 V, depending on the layer, so only the mean of many is a prediction. A state's shares are as the DFT code divides it among the atoms, and another division would give other shares.", "zero_of_the_shifts": "The blank only adds HfO₂ to HfO₂, which should shift nothing, yet its vacuum step lies 0.26 ± 0.05 V from that of the stack with no layer, for an unknown cause. So the zero of these shifts is unsure by about that much, and those from the blank were mostly more negative than the measured ones. This layer's mean shift is negative from the blank and positive from the stack with no layer, so the calculation doesn't show which way it moves a threshold.", "threshold_shift_of_all_cells_V": {"mean": -0.112, "standard_error": 0.085, "cells": 128, "mean_from_the_stack_with_no_layer": 0.152}, "r2SCAN": {"vacuum_step_hafnia_less_silica_eV": -1.376, "slab_gap_eV": 3.868, "highest_filled_state_shares": {"O": 0.94, "Si": 0.0, "Hf": 0.04, "Sc": 0.02, "C": 0.0}, "lowest_empty_state_shares": {"O": 0.39, "Si": 0.0, "Hf": 0.61, "Sc": 0.0, "C": 0.0}, "threshold_shift_V": -0.117, "largest_force_left_eV_per_angstrom": 0.516, "dopants": {"C": {"effective_coordination_number": 2.49, "oxygen_bond_angstrom": 1.222, "share_of_its_oxygens_on_Si": 0.0, "share_of_its_oxygens_on_Hf": 0.0}, "Sc": {"effective_coordination_number": 4.72, "oxygen_bond_angstrom": 2.045, "share_of_its_oxygens_on_Si": 0.04, "share_of_its_oxygens_on_Hf": 0.75}}, "Si_O_Si_bridges": 47, "oxygens_on_one_Si": 2, "O_O_bonds": 0}, "HSE06_on_that_structure": {"vacuum_step_hafnia_less_silica_eV": -1.493, "slab_gap_eV": 4.915}, "structure_from_the_learned_potentials": {"cell_angstrom": [10.5, 10.5, 29.0], "elements": "O Si Si O O Si Si O O Si O O Si O O O O O Si O O O O O O O O O Si O O Si O O O Si Si O O O Si O O O Si O O Si O O Si Si Si O Si O O O O Si O O Si Si Si O Si Si O O O O Hf Hf O Hf Hf O O O Hf Hf O O O O O O O O O O Hf O O O Hf Hf Hf O O O O O O Hf O Hf O O O O O O O O O Hf Hf Hf O O O Hf O O O Hf O O Hf Hf Hf O O Hf O O Hf O O Hf O Hf Sc Sc O O O O O C O O Sc C O O Sc O O O Sc Sc O", "tags": "100010111110100100110000101010101110111100001000010111000110101000100110121112112212122212122221121221112221121211222221211111121211212222111122111111111111111111111", "positions_angstrom": [[10.234, 0.155, 9.768], [2.773, 7.508, 6.018], [5.548, 6.995, 6.822], [3.584, 1.217, 7.763], [2.552, 1.522, 10.069], [3.217, 6.475, 8.529], [10.442, 5.016, 10.514], [2.779, 2.912, 12.215], [4.377, 10.138, 10.024], [4.819, 9.595, 11.524], [8.281, 2.527, 9.135], [2.497, 7.604, 7.618], [1.861, 1.757, 11.51], [8.548, 8.969, 5.86], [0.393, 4.509, 6.597], [2.133, 7.821, 12.236], [6.854, 7.806, 7.334], [10.115, 5.268, 8.96], [3.921, 1.061, 9.347], [4.71, 7.946, 11.579], [9.142, 8.653, 8.431], [6.147, 5.694, 6.061], [2.276, 0.732, 5.631], [8.913, 0.657, 7.398], [1.429, 4.4, 10.741], [10.33, 0.14, 5.253], [1.35, 0.236, 12.038], [8.212, 4.478, 7.304], [10.378, 0.532, 11.33], [4.796, 1.503, 5.481], [9.14, 4.227, 11.097], [2.027, 4.667, 6.551], [2.706, 6.706, 10.04], [0.239, 2.145, 11.347], [5.14, 2.075, 9.718], [0.05, 9.358, 8.851], [5.334, 3.67, 9.498], [3.968, 10.152, 12.751], [6.374, 10.041, 11.888], [6.005, 6.704, 16.567], [6.69, 4.342, 6.762], [7.545, 0.778, 5.137], [4.416, 7.71, 5.866], [2.776, 3.269, 6.141], [7.559, 0.429, 11.285], [5.593, 3.934, 7.904], [2.401, 5.958, 5.583], [9.656, 5.201, 7.413], [9.346, 6.672, 6.802], [7.548, 2.047, 11.57], [8.824, 0.057, 5.866], [2.929, 4.345, 11.388], [1.444, 7.392, 10.845], [0.959, 8.524, 9.852], [1.202, 10.078, 5.958], [2.55, 5.073, 8.039], [4.798, 6.534, 8.183], [0.142, 6.481, 11.184], [4.021, 4.324, 10.176], [6.364, 1.635, 5.894], [6.634, 4.18, 10.325], [6.475, 1.238, 7.476], [7.952, 3.263, 10.553], [3.366, 1.736, 6.248], [7.773, 1.135, 8.46], [0.888, 9.844, 7.549], [3.611, 7.186, 12.53], [8.456, 7.984, 7.126], [6.737, 3.186, 5.649], [3.418, 5.548, 12.378], [7.482, 0.139, 9.689], [1.851, 8.677, 5.365], [4.582, 3.601, 19.622], [4.548, 2.187, 23.437], [7.843, 9.573, 18.038], [7.865, 8.464, 19.729], [2.518, 6.086, 18.698], [2.797, 1.039, 23.861], [6.108, 2.226, 19.851], [2.746, 6.338, 16.551], [2.795, 10.104, 22.334], [6.301, 10.103, 22.332], [0.772, 1.597, 18.525], [4.548, 3.44, 21.855], [4.422, 5.6, 18.773], [6.3, 8.73, 23.802], [9.798, 8.729, 23.813], [8.059, 8.692, 21.85], [5.469, 3.807, 17.731], [2.796, 6.291, 23.862], [6.37, 9.81, 20.263], [4.548, 0.715, 22.046], [9.796, 4.849, 22.338], [8.048, 5.968, 22.042], [6.299, 1.038, 23.86], [3.036, 8.162, 18.215], [1.249, 8.631, 19.736], [4.548, 7.438, 23.434], [4.389, 6.109, 15.539], [1.04, 8.692, 21.85], [8.05, 3.442, 21.853], [9.79, 9.488, 19.983], [8.24, 6.966, 18.355], [3.337, 1.965, 16.666], [1.047, 0.719, 22.045], [2.795, 4.851, 22.34], [4.547, 5.965, 22.047], [1.228, 3.205, 19.664], [6.42, 4.723, 20.219], [6.3, 3.48, 23.808], [3.117, 2.228, 19.324], [8.05, 0.718, 22.042], [5.522, 1.381, 14.6], [2.78, 7.333, 20.377], [1.047, 3.44, 21.858], [2.794, 8.731, 23.802], [6.298, 6.29, 23.861], [8.05, 2.185, 23.436], [6.298, 4.852, 22.337], [6.446, 5.704, 18.349], [4.549, 8.69, 21.85], [0.572, 6.991, 18.816], [2.722, 10.027, 20.17], [5.019, 2.69, 16.078], [1.051, 9.682, 17.849], [9.208, 0.474, 16.182], [9.828, 4.235, 20.114], [8.05, 7.438, 23.433], [6.052, 7.467, 19.451], [9.794, 3.478, 23.812], [9.755, 0.304, 18.02], [2.787, 0.611, 17.975], [1.044, 7.439, 23.435], [2.722, 4.567, 20.252], [9.795, 6.286, 23.863], [9.798, 10.1, 22.336], [9.798, 1.034, 23.863], [1.046, 5.966, 22.047], [4.383, 8.658, 19.714], [8.067, 4.395, 18.124], [4.617, 10.307, 18.402], [7.943, 3.246, 19.758], [2.798, 3.48, 23.813], [1.047, 2.185, 23.44], [9.825, 5.492, 18.185], [2.023, 8.372, 16.461], [10.186, 4.013, 13.976], [1.177, 4.513, 18.195], [8.991, 0.014, 12.005], [4.732, 4.324, 14.987], [6.609, 1.583, 16.896], [9.913, 7.078, 15.61], [6.426, 9.47, 15.338], [8.751, 7.527, 15.257], [7.402, 0.759, 15.34], [9.263, 3.36, 14.169], [9.993, 5.952, 16.207], [3.112, 9.895, 15.995], [4.559, 10.135, 14.617], [8.526, 1.488, 19.089], [0.432, 7.79, 15.359], [4.052, 7.435, 14.085], [6.457, 0.671, 18.676], [7.387, 8.216, 16.481], [8.318, 2.703, 14.361]]}, "structure_after_r2SCAN": {"cell_angstrom": [10.5, 10.5, 29.0], "elements": "O Si Si O O Si Si O O Si O O Si O O O O O Si O O O O O O O O O Si O O Si O O O Si Si O O O Si O O O Si O O Si O O Si Si Si O Si O O O O Si O O Si Si Si O Si Si O O O O Hf Hf O Hf Hf O O O Hf Hf O O O O O O O O O O Hf O O O Hf Hf Hf O O O O O O Hf O Hf O O O O O O O O O Hf Hf Hf O O O Hf O O O Hf O O Hf Hf Hf O O Hf O O Hf O O Hf O Hf Sc Sc O O O O O C O O Sc C O O Sc O O O Sc Sc O", "tags": "100010111110100100110000101010101110111100001000010111000110101000100110121112112212122212122221121221112221121211222221211111121211212222111122111111111111111111111", "positions_angstrom": [[10.241, 0.152, 9.766], [2.773, 7.508, 6.018], [5.548, 6.995, 6.822], [3.584, 1.217, 7.763], [2.559, 1.517, 10.072], [3.217, 6.475, 8.529], [10.44, 5.014, 10.514], [2.767, 2.915, 12.215], [4.384, 10.13, 10.005], [4.812, 9.607, 11.518], [8.28, 2.524, 9.138], [2.497, 7.604, 7.618], [1.853, 1.759, 11.504], [8.548, 8.969, 5.86], [0.393, 4.509, 6.597], [2.123, 7.834, 12.222], [6.854, 7.806, 7.334], [10.115, 5.268, 8.96], [3.924, 1.059, 9.346], [4.703, 7.958, 11.582], [9.142, 8.653, 8.431], [6.147, 5.694, 6.061], [2.276, 0.732, 5.631], [8.913, 0.657, 7.398], [1.429, 4.403, 10.732], [10.33, 0.14, 5.253], [1.334, 0.254, 12.053], [8.212, 4.478, 7.304], [10.374, 0.539, 11.327], [4.796, 1.503, 5.481], [9.14, 4.228, 11.1], [2.027, 4.667, 6.551], [2.702, 6.704, 10.035], [0.238, 2.151, 11.306], [5.142, 2.074, 9.716], [0.05, 9.358, 8.851], [5.333, 3.669, 9.5], [3.94, 10.185, 12.715], [6.362, 10.055, 11.886], [5.824, 6.744, 16.582], [6.69, 4.342, 6.762], [7.545, 0.778, 5.137], [4.416, 7.71, 5.866], [2.776, 3.269, 6.141], [7.555, 0.428, 11.283], [5.593, 3.934, 7.904], [2.401, 5.958, 5.583], [9.656, 5.201, 7.413], [9.346, 6.672, 6.802], [7.544, 2.045, 11.568], [8.824, 0.057, 5.866], [2.925, 4.345, 11.386], [1.438, 7.388, 10.838], [0.955, 8.51, 9.838], [1.202, 10.078, 5.958], [2.55, 5.073, 8.039], [4.798, 6.534, 8.183], [0.139, 6.476, 11.188], [4.021, 4.324, 10.176], [6.364, 1.635, 5.894], [6.635, 4.177, 10.322], [6.475, 1.238, 7.476], [7.952, 3.263, 10.557], [3.366, 1.736, 6.248], [7.773, 1.135, 8.46], [0.888, 9.844, 7.549], [3.597, 7.2, 12.522], [8.456, 7.984, 7.126], [6.737, 3.186, 5.649], [3.403, 5.563, 12.362], [7.483, 0.138, 9.686], [1.851, 8.677, 5.365], [4.37, 3.673, 19.652], [4.334, 2.23, 23.462], [7.643, 9.637, 18.059], [7.652, 8.532, 19.754], [2.315, 6.146, 18.699], [2.582, 1.082, 23.886], [5.898, 2.298, 19.858], [2.566, 6.41, 16.568], [2.58, 10.147, 22.358], [6.086, 10.146, 22.357], [0.567, 1.663, 18.57], [4.333, 3.483, 21.88], [4.217, 5.669, 18.813], [6.085, 8.773, 23.827], [9.584, 8.772, 23.838], [7.844, 8.735, 21.875], [5.241, 3.884, 17.745], [2.581, 6.334, 23.887], [6.16, 9.869, 20.287], [4.333, 0.758, 22.071], [9.581, 4.892, 22.363], [7.833, 6.011, 22.067], [6.084, 1.081, 23.885], [2.836, 8.229, 18.237], [1.04, 8.685, 19.759], [4.333, 7.48, 23.458], [4.208, 6.155, 15.566], [0.825, 8.734, 21.875], [7.836, 3.485, 21.878], [9.574, 9.541, 20.012], [8.041, 7.022, 18.402], [3.143, 1.994, 16.663], [0.832, 0.762, 22.069], [2.58, 4.894, 22.365], [4.332, 6.008, 22.072], [1.017, 3.277, 19.689], [6.215, 4.788, 20.241], [6.085, 3.522, 23.833], [2.912, 2.306, 19.322], [7.835, 0.761, 22.066], [5.345, 1.442, 14.624], [2.56, 7.391, 20.387], [0.832, 3.483, 21.882], [2.579, 8.774, 23.826], [6.083, 6.333, 23.885], [7.835, 2.228, 23.46], [6.083, 4.895, 22.362], [6.237, 5.759, 18.367], [4.334, 8.733, 21.875], [0.374, 7.072, 18.776], [2.502, 10.085, 20.2], [4.816, 2.752, 16.095], [0.851, 9.754, 17.866], [9.028, 0.597, 16.227], [9.622, 4.304, 20.135], [7.835, 7.48, 23.458], [5.838, 7.551, 19.428], [9.579, 3.52, 23.836], [9.552, 0.372, 18.059], [2.576, 0.686, 18.004], [0.83, 7.481, 23.459], [2.505, 4.63, 20.276], [9.58, 6.329, 23.887], [9.583, 10.142, 22.36], [9.583, 1.077, 23.888], [0.831, 6.009, 22.071], [4.176, 8.729, 19.732], [7.862, 4.45, 18.144], [4.4, 10.377, 18.434], [7.74, 3.31, 19.78], [2.583, 3.523, 23.838], [0.832, 2.228, 23.464], [9.618, 5.557, 18.177], [1.806, 8.435, 16.487], [10.46, 3.435, 14.309], [0.965, 4.571, 18.214], [8.988, 0.018, 11.994], [4.521, 4.38, 14.993], [6.404, 1.667, 16.926], [9.719, 7.134, 15.602], [6.246, 9.549, 15.389], [8.563, 7.627, 15.294], [7.212, 0.835, 15.378], [9.364, 3.082, 14.372], [9.779, 5.996, 16.184], [2.938, 9.902, 15.987], [4.4, 10.176, 14.635], [8.315, 1.549, 19.122], [0.254, 7.815, 15.326], [3.994, 7.462, 14.082], [6.25, 0.738, 18.696], [7.18, 8.268, 16.524], [8.244, 2.734, 14.422]]}, "run_times": ["melt and quench of 2 cells with the learned potential PET-MAD, 64 runs (165 atoms): 2,082 to 5,912 s each on 4 vCPUs (AMD EPYC, Intel Xeon).", "r²SCAN relaxation, 128 runs (165 atoms): 123 to 1,053 s each on 16 vCPUs (AMD EPYC, Intel Xeon).", "HSE06 single point, 4 runs (165 atoms): 531 to 640 s each on 16 vCPUs (AMD EPYC, Intel Xeon)."]}